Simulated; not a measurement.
{"formula": "Ca2GaMoO6", "space_group": "P2_1/c", "property": "electric field gradients and quadrupole couplings", "method": {"name": "r²SCAN+U (U = 2.7 eV on Mo)", "program": "dft", "known_error": "In our tests on 74 crystals, none a known magnet or with a U, 83 quadrupole couplings lay typically 10% from the measured ones, but small ones can be far off, and in four salts with nearly degenerate d orbitals Fe's Mössbauer splittings were mostly 1.6 to 3 times too large."}, "notes": ["The gradients are for atoms at rest. Vzz is the tensor's principal value of largest size. A coupling is the size of eQVzz/h, for the isotope's tabulated quadrupole moment Q (Stone, IAEA, INDC(NDS)-0833, 2021). A site's number counts its element's sites in the structure's order.", "The gradients are those of the magnetic state, whose order, uneven filling of the orbitals or slight distortion can give a site a gradient or an asymmetry that the structure's symmetry forbids. Where it makes a site's atoms differ, the largest is given. An NQR line leaves out the hyperfine field of that order, which would split it.", "The remaining notes are on the crystal's structure and ground state.", "The gap in r²SCAN+U may be too narrow, but a U on Mo or W can also open a gap in a crystal that is really a metal.", "r²SCAN+U can choose the wrong magnetic order, or give one to a crystal that really has none.", "A U can give moments to a compound with one d electron that really has none, as it does the metal SrVO₃, and VO₂, whose ions really pair."], "caution": "The crystal's structure or ground state is in some doubt; see the notes after the results.", "structure": {"cell": {"a": 5.38, "b": 5.474, "c": 9.424, "beta": 125.3}, "sites": [["Ca", "4e", 0.2562, 0.0472, 0.7467], ["Ga", "2a", 0, 0, 0], ["Mo", "2d", 0.5, 0, 0.5], ["O", "4e", 0.1617, 0.0236, 0.2466], ["O", "4e", 0.2493, 0.7101, 0.0469], ["O", "4e", 0.3453, 0.2156, 0.0412]], "relaxed_in": "r²SCAN+U (U = 2.7 eV on Mo)", "starting_structure": "a calculated one from the Alexandria database"}, "values": {"sites": {"Ca": {"Vzz_1e21_V_per_m2": -2.39, "asymmetry": 0.17, "isotope": "43Ca", "quadrupole_coupling_size_MHz": 2.35, "highest_NQR_line_MHz": 0.503}, "Ga": {"Vzz_1e21_V_per_m2": 5.22, "asymmetry": 0.1, "Vzz_axis": "towards a neighbouring O", "isotope": "69Ga", "quadrupole_coupling_size_MHz": 21.6, "highest_NQR_line_MHz": 10.8}, "Mo": {"Vzz_1e21_V_per_m2": 6.91, "asymmetry": 0.33, "isotope": "95Mo", "quadrupole_coupling_size_MHz": 3.68, "highest_NQR_line_MHz": 1.08}, "O1": {"Vzz_1e21_V_per_m2": 6.27, "asymmetry": 0.36, "isotope": "17O", "quadrupole_coupling_size_MHz": 3.88, "highest_NQR_line_MHz": 1.14}, "O2": {"Vzz_1e21_V_per_m2": 6.12, "asymmetry": 0.46, "isotope": "17O", "quadrupole_coupling_size_MHz": 3.79, "highest_NQR_line_MHz": 1.09}, "O3": {"Vzz_1e21_V_per_m2": 3.0, "asymmetry": 0.53, "isotope": "17O", "quadrupole_coupling_size_MHz": 1.86, "highest_NQR_line_MHz": 0.53}}}, "ground_state": {"method": "r²SCAN+U", "program": "dft", "energy_above_hull_meV_per_atom": 26, "magnetic_order": "ferromagnetic"}, "notes_on_the_results": {"notes": ["Among the atoms of Ga, Vzz lies along 2 different directions.", "By Löwdin's projections, Ga's p orbital along the axis of Vzz holds 0.45 electrons, and the two across it 0.46 each on average. These counts move charge from anions to cations, so they compare only between sites with like neighbours, and to about 0.03 electron. In our tests an imbalance of under 0.2 electron followed the gradient poorly.", "The remaining notes are on the crystal's structure and ground state.", "The electrons with a U may settle in several states, and this is the lowest that a search found in this cell."]}, "run_times": {"this_property": ["r²SCAN+U single point with electric field gradients (20 atoms, 192 k-points, spin-polarised): 36 s on 16 vCPUs (AMD EPYC).", "r²SCAN+U single point (20 atoms, 192 k-points, spin-polarised): 51 s on 16 vCPUs (AMD EPYC).", "Together these used 23 vCPU-minutes."]}}